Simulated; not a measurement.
{"formula": "SrZn2Sb2", "space_group": "P-3m1", "property": "point defect", "of": {"defect": "La on Sr's site"}, "method": {"name": "r²SCAN+rVV10 supercell at one k-point, searched from several starting structures in PBEsol, corrected for its size, and set against HSE06's band edges", "program": "VASP 6.6.1, with our DFT code for the band edges and the permittivity, and pydefect 0.10.1 for the correction", "known_error": "Twenty donors' levels were 0.15 eV from measured ones on average, but the seven deeper than 0.1 eV were 0.4 off and the worst 1.4; formation energies were 0.5 eV off for Schottky and Frenkel pairs, nearly all in halides, and a like calculation of neutral oxygen vacancies was 0.8 eV off; those tests had no host whose gap r²SCAN closes."}, "notes": ["Charges from +1 to −1 were calculated, in a supercell of 50 atoms whose images lie 10.9 Å apart. There, at one mean-value k-point, away from Γ, VASP relaxed ten defect structures with PBEsol, and then, with r²SCAN+rVV10, the best at each charge that the defect held. A relaxation stops, often at its first step in the second functional, once it is predicted to gain under 4 meV more in the first or 8 meV in the second, and that gain is counted. One that runs out of steps may have up to 50 meV left. The size correction (after Kumagai and Oba) uses a static permittivity of 18 to 21 by axis, from our DFT code's perturbation theory with r²SCAN. That functional gives this crystal next to no gap, so the permittivity is a rough one, from a coarse k-mesh that avoids the points of high symmetry."], "caution": "Some of these results are doubtful; see the notes after them.", "structure": {"cell": {"a": 4.486, "c": 7.684}, "sites": [["Sr", "1a", 0, 0, 0], ["Zn", "2d", "1/3", "2/3", 0.3669], ["Sb", "2d", "1/3", "2/3", 0.729]], "relaxed_in": "r²SCAN+rVV10", "starting_structure": "a measured one from the Crystallography Open Database"}, "values": {"host_band_gap_eV": 0.38, "stable_charges": [1, 0], "transition_levels": [{"charges": "+1/0", "above_valence_band_eV": 0.37, "below_conduction_band_eV": 0.01, "kind": "shallow donor"}], "formation_energy_with_fermi_level_at_valence_band_top_eV": {"+1": 0.16, "0": 0.54}, "formation_energy_with_fermi_level_in_mid_gap_eV": 0.35, "growth_for_these_energies": {"favours_the_defect": "most", "chemical_potentials_from_elements_at_0_K_eV": {"La": -3.14, "Sr": -2.74}, "in_equilibrium_with": ["solid ZnSb from the Materials Project", "solid LaZn₁₃ from the Materials Project", "solid La₂ZnSb₄ from the Materials Project"]}}, "ground_state": {"method": "r²SCAN+rVV10", "program": "our DFT code", "energy_above_hull_meV_per_atom": 0, "magnetic_order": "none"}, "notes_on_the_results": {"notes": ["Aligned by the mean electrostatic potential, HSE06's valence-band top lies 0.15 eV below r²SCAN+rVV10's, and its conduction-band bottom 0.25 eV above r²SCAN+rVV10's, whose bands overlap by 0.02 eV with the supercell's settings. Since its bands meet or nearly do, r²SCAN+rVV10's edges needn't be the same states as HSE06's, so whatever rests on them is rough. Spin–orbit coupling is left out, and may narrow that gap by up to a few tenths of an eV. Unless it is said below, a deep level stays put while those edges move, so its depth changes by that edge's shift.", "The level (+1/0) is shallow: no deeper state of its electron was found by a search that began in PBEsol, and a hydrogen-like model with a calculated band mass of 0.13 free-electron masses binds it by under 0.01 eV.", "At a charge of +1, it has 6 Sb at 3.25 to 3.28 Å and 6 Zn at 3.81 Å, where Sr had 6 Sb at 3.32 Å and 6 Zn at 3.83 Å.", "Where La has a partly filled d or f shell, its levels are less sure, since r²SCAN misplaces such a shell. At a charge of −1 the extra electrons spread widely from each of the search's usual starting structures that settled in PBEsol, whose conduction band lies too low. So four distorted starting structures were relaxed again at a k-point where that band lies 0.62 eV higher. None gave a settled structure with those electrons localised in the gap. A DX centre isn't ruled out.", "With so narrow a gap in r²SCAN the bands are far from parabolic, so the band mass is rough, and so is a shallow level's depth. Only the nearest neighbours are listed, so longer bonds may be left out.", "The remaining notes are on the crystal's structure and ground state.", "Learned potentials relaxed some other structures of this formula and put them higher, and DFT didn't calculate them, so one may still be lower.", "The ground state's bands, in r²SCAN+rVV10, touch or overlap only slightly, and that functional can close a real gap."]}, "run_times": {"this_property": ["Our DFT code, r²SCAN single point, 2 runs (5 atoms): 6 s (75 k-points) and 9 s (847 k-points) on 4 vCPUs (AMD EPYC).", "Our DFT code, r²SCAN single point with band energies, 2 runs (5 atoms, 375 k-points): 7 s (bands at 9 k-points) and 15 s (bands at 203 k-points) on 4 vCPUs (AMD EPYC).", "Our DFT code, r²SCAN single point with band energies (5 atoms, 375 k-points, bands at 679 k-points): 8 s on 16 vCPUs (AMD EPYC).", "Our DFT code, HSE06 single point with band energies, 4 runs (5 atoms, 144 k-points): from 32 s (bands at 1 k-point) to 52 s (bands at 4 k-points) on 16 vCPUs (AMD EPYC), summing to 3.0 min.", "Our DFT code, r²SCAN single point with band energies (5 atoms, 196 k-points, bands at 4 k-points): 6 s on 4 vCPUs (AMD EPYC).", "Our DFT code, r²SCAN DFPT permittivity and Born charges with their ground state (5 atoms, 75 k-points): 2.4 min on 4 vCPUs (AMD EPYC).", "Our DFT code, r²SCAN DFPT Γ-point phonons with their ground state (5 atoms, 75 k-points): 4.7 min on 4 vCPUs (AMD EPYC).", "pydefect, finite-size charge corrections, 9 runs: 2 to 3 s each on 4 vCPUs (AMD EPYC), summing to 20 s.", "Its runs, timed or not, include those on the perfect crystal, and any on an element, but not those behind its hull of competing phases."]}}